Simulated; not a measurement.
{"formula": "Sc2Co6B", "space_group": "I4/mmm", "property": "relaxed structure and formation energy", "method": {"name": "r²SCAN", "program": "dft", "known_error": "On magnetic metals in our tests, it missed measured formation enthalpies by 0.08 eV per atom and volumes by 2% on average. Its competing phases and elements may have used any of our builds. Put on one zero, their energies agreed within 0.13 meV per atom in nine of ten, but about one magnetic run in fifty ended in another state."}, "notes": ["A learned potential took the relaxation's first steps, and DFT finished it. No distortion of lower symmetry was looked for, except any that an order of spins or orbitals brings, so the crystal may be unstable against one.", "The hull is built from a list of measured and predicted phases of these elements, in the same method. Most of those were relaxed by a learned potential and then loosely by DFT, which in a few left the potential's cell as it was.", "In our tests the cohesive energies of 22 transition metals missed by 0.4 eV per atom on average, and a compound carries its elements' errors in proportion.", "The states at the Fermi level are averaged over about 0.1 eV.", "A label such as Co1 counts that element's sites, in the structure's order.", "The formation energy is relative to hcp Sc (ferromagnetic in r²SCAN, unlike the real metal; the moments lower that metal by about 40 meV per Sc atom), ferromagnetic fcc Co (lower in r²SCAN than its usual form) and α-rhombohedral B.", "Our list of phases has no other structure of this formula, so none was compared.", "r²SCAN puts the magnetic metals Cr, Fe and Co too low in energy beside many of their compounds, so one that has been made can seem unstable, most of all where that element is among its competing phases. In our tests, the formation energies of CoSb, Co₂P, Zr₂Co, HfCo₂, FeGe, FeSi and Cr₃Si lay about 0.1 to 0.2 eV per atom above measured ones, but those of Pt's alloys with Cr or Fe (CrPt₃, FePt, FePt₃ and Fe₃Pt) lay about as far below.", "r²SCAN can give a metal moments that are too large, or that the real one lacks, and can choose the wrong order."], "caution": "Some of these results are doubtful; see the notes after them.", "structure": {"cell": {"a": 5.21, "c": 7.853}, "sites": [["Sc", "4d", 0, 0.5, 0.25], ["Co", "4e", 0, 0, 0.2493], ["Co", "8h", 0.2681, 0.2681, 0], ["B", "2a", 0, 0, 0]], "relaxed_in": "r²SCAN", "before_relaxation": {"source": "a calculated one from the Alexandria database", "space_group": "Fm-3m", "cell": {"a": 7.54}, "sites": [["Sc", "8c", 0.25, 0.25, 0.25], ["Co", "24e", 0.2642, 0, 0], ["B", "4a", 0, 0, 0]]}}, "values": {"formation_energy_eV_per_atom": -0.18, "energy_above_hull_meV_per_atom": 113, "cohesive_energy_eV_per_atom": 4.91, "band_gap_eV": 0.0, "states_at_fermi_level_per_eV_per_atom": 0.42, "unenhanced_sommerfeld_coefficient_mJ_per_K2_per_mol_of_atoms": 0.99, "density_g_per_cm3": 7.08, "volume_Å3_per_atom": 11.84, "magnetic_order": "antiferromagnetic", "kind_of_order_is_decided_in_this_method": false, "net_moment_μB_per_formula_unit": 0.0, "dimensions_of_bonding": 3, "is_polar": false, "nearest_neighbours_Å": {"Co–B": 1.96, "Sc–Co": 2.6}, "neighbours": {"Sc": "12 Co (4 at 2.60 and 8 at 2.70 Å) [cuboctahedron]", "Co1": "1 B at 1.96 Å, 4 Sc at 2.60 Å and 8 Co (4 at 2.61 and 4 at 2.78 Å)", "Co2": "1 B at 1.98 Å, 8 Co at 2.42 to 2.79 Å and 4 Sc at 2.70 Å", "B": "6 Co (2 at 1.96 and 4 at 1.98 Å) [BCo₆ octahedron]"}, "shortest_distances_of_other_pairs_Å": {"Sc–Sc": 3.68}, "lowest_mixture_of_other_formulas": [{"formula": "ScCo2", "space_group": "Fd-3m", "share_of_atoms": 0.5, "formation_energy_eV_per_atom": -0.275, "structure_is_from": "the Materials Project"}, {"formula": "ScCo2B2", "space_group": "I4/mmm", "share_of_atoms": 0.278, "formation_energy_eV_per_atom": -0.562, "structure_is_by_analogy": true}, {"formula": "Co", "share_of_atoms": 0.222}], "energy_above_that_mixture_meV_per_atom": 113}, "notes_on_the_results": {"notes": ["The crystal's relaxation began in space group Fm-3m with 9 atoms in the primitive cell, and didn't keep that symmetry.", "The magnetic order is undecided, since the lowest states are too close to rank with confidence.", "Against the structure on which the magnetic orders were first compared, the lowest one's relaxation strains the crystal by up to 4.7% and shifts atoms by up to 0.10 Å."]}, "run_times": {"relaxation_and_ground_state": ["The learned potential PET-OMat, first guess at the structure, which DFT may not use (9 atoms): 8 s on 4 vCPUs (Intel Xeon).", "r²SCAN single point, 8 runs (9 atoms): from 9 s (7×7×7 k-mesh, light settings) to 30 s (7×7×7 k-mesh, spin-polarised, light settings) on 4 vCPUs (Intel Xeon), summing to 2.3 min.", "r²SCAN single point, 10 runs (18 atoms, spin-polarised): from 7 s (216 k-points, light settings) to 41 s (512 k-points) on 16 vCPUs (Intel Xeon), summing to 3.9 min.", "r²SCAN relaxation (9 atoms, 7×7×7 k-mesh, spin-polarised, 7 steps): 27 s on 4 vCPUs (Intel Xeon).", "r²SCAN relaxation, 3 runs (spin-polarised): from 24 s (9 atoms, 7×7×7 k-mesh, 6 steps) to 75 s (18 atoms, 245 k-points, 6 steps) on 16 vCPUs (Intel Xeon), summing to 2.7 min.", "r²SCAN single point with band energies (18 atoms, 512 k-points, bands at 123 k-points, spin-polarised): 42 s on 16 vCPUs (Intel Xeon).", "Together these used 2.1 vCPU-hours."]}}